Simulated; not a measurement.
{"formula": "Ni21Ge2B6", "space_group": "Fm-3m", "property": "magnetic ground state among collinear orders", "method": {"name": "r²SCAN", "program": "dft", "known_error": "On metals of V to Ni other than oxides and halides in our tests, it told rightly whether a magnet has a net moment or is an antiferromagnet in 82 of 96, made strong magnets' net moments 14% too large on average, and gave moments to 13 of 22 that have no magnetic order. Its competing phases and elements may have used any of our builds. Put on one zero, their energies agreed within 0.13 meV per atom in nine of ten, but about one magnetic run in fifty ended in another state."}, "notes": ["The moments are spins alone, and a site's is that within a sphere whose radius is about 0.4 of its atom's shortest bond.", "A label such as Ni1 counts that element's sites, in the structure's order.", "Moments that are too large can reverse the polarisation's sign, as they do in iron.", "In our tests r²SCAN made most magnetic metals' net moments too large, a few by over half. A weak moment can be several times too large, and even a large one may not be real."], "caution": "Some of these results are doubtful; see the notes after them.", "values": {"magnetic_order": "ferromagnetic", "kind_of_order_is_decided_in_this_method": true, "net_moment_μB_per_formula_unit": 1.32, "magnetisation_T": 0.055, "site_moments_μB": {"Ni1": 0.56, "Ni3": 0.07}, "spin_polarisation_at_fermi_level_percent": -16, "list_of_orders": [{"order": "parallel spins", "energy_meV_per_magnetic_atom": 0}, {"order": "spins opposed in 1/4 of the Ni1–Ni1 pairs at 7.33 Å", "energy_meV_per_magnetic_atom": 8.9}, {"order": "spins opposed in half of the Ni1–Ni1 pairs at 7.33 Å (0.4 μB on Ni)", "energy_meV_per_magnetic_atom": 17.4}, {"order": "spins opposed in 2/3 of the Ni1–Ni1 pairs at 7.33 Å (0.4 μB on Ni)", "energy_meV_per_magnetic_atom": 18.6}]}, "structure": {"cell": {"a": 10.373}, "sites": [["Ni", "4a", 0, 0, 0], ["Ni", "32f", 0.3809, 0.3809, 0.3809], ["Ni", "48h", 0, 0.1683, 0.1683], ["Ge", "8c", 0.25, 0.25, 0.25], ["B", "24e", 0.2736, 0, 0]], "relaxed_in": "r²SCAN", "starting_structure": "a calculated one from the Materials Project"}, "ground_state": {"method": "r²SCAN", "program": "dft", "energy_above_hull_meV_per_atom": 0}, "notes_on_the_results": {"notes": ["By their coarse meshes of k-points, the list's energies can be several meV off.", "The polarisation is averaged over about 0.1 eV, and is negative since it favours the minority spin.", "This is the lowest state found from five collinear starts. The list's distances and energies, per magnetic atom, are from rougher runs with fewer k-points, on the structure relaxed from parallel spins. With the full k-points, and relaxed only where that promised a gain, the best other state of short period (spins opposed in half of the pairs at 7.33 Å) lies 16.9 meV per magnetic atom higher. An order that turns over less often, as with two layers up and two down, or unevenly, as with one spin in four, lies closer to parallel spins, at +8.2 meV per magnetic atom with the full k-points, but isn't counted as the best other state. The list leaves out the state without moments, which lies at +26. The atoms that count as magnetic here are 5% of the Ni."]}}